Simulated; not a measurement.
{"material": "Sb(0001) on KMgF₃(110) (cubic perovskite structure)", "family": "metal films on oxides and halides", "design": {"metal": "Sb(0001)", "substrate": "KMgF3(110)"}, "interface": "Sb(0001) on KMgF₃(110) (cubic perovskite structure)", "metal_structure": "α-arsenic", "model": "A clean film on a clean face, at 0 K. It is strained to a common cell with at least six of its atoms to a layer, and never to a smaller one or a multiple of that, even where the two lattices match, so it usually meets the face at many different sites. The work of adhesion is the work to part them, or twice the metal's surface energy if that is less. The contact angle follows from it by the Young–Dupré equation.", "method": "r²SCAN+rVV10 with PAW at 450 eV, in the DFT code. The learned potential PET-MAD searched for the face's reconstruction and the film's placing, and DFT relaxed the lowest that it found, with the ceramic's lower half held and the film's outer layers rigid. There is no dipole correction. Each material's crystal and surface energy, and an insulator's band edges, were calculated once beforehand, and aren't among this design's timed runs.", "check_against_measurements": {"summary": "The work of adhesion was compared with published wetting, mostly read at second hand (Harding 1970, Ogino 1973, Li 1992, Gladkikh 2015, and others). Nearly all is of liquid drops, whose works were divided by 0.78, the median ratio of the liquids' measured tensions to the calculated surface energies. On 46 pairs, changes were 0.73 J/m² off, against 0.84 for predicting none, but changes of substrate alone were no better than predicting none, and Fe, Co and Ni on silica came out about 1 J/m² too low. So the least change is supported only for a change of metal. A single contact angle, fitted to all pairs, does better, at 0.60. Pairs that reacted in the laboratory were left out, though some are allowed here, such as Ti on MgO. The angle was not scored, and the height and the barrier are unchecked. Three pairs that were found later, on Y₂O₃ and BaTiO₃, were missed by 0.4 to 0.6 J/m², and leave those figures nearly as they are. Only 16 of the listed crystals were compared, so the rest are unchecked, as are films of Sb, Bi and compounds.", "properties": {"work of adhesion": {"bar": "missed, with an error in a change of 0.73 J/m² where at most 0.45 was allowed, and 73% of signs right where 80% were needed", "least_change_taken_as_resolved": "0.8 J/m²"}}, "failed": {"a work of adhesion's change between two substrates": "an error in a change of 0.68 J/m², against a bar of 0.45 and 0.60 for predicting no change"}}, "warnings": ["This face is polar, so half of its outermost plane was moved to the slab's other side. A real one may be compensated otherwise."], "work_of_adhesion_J_per_m2": 0.24, "work_to_part_J_per_m2": 0.24, "work_to_part_before_sides_relax_J_per_m2": 0.25, "work_to_part_by_PET_MAD_J_per_m2": 0.16, "given_back_as_sides_relax_J_per_m2": {"film": 0.0, "ceramic": 0.0}, "contact_angle_degrees": 101, "metal_surface_energy_J_per_m2": 0.3, "ceramic_surface_energy_mean_of_both_faces_J_per_m2": 0.98, "first_layer_above_highest_ceramic_atom_angstrom": 2.6, "first_layer_to_nearest_ceramic_atom": {"Sb–F": {"least_angstrom": 3.22, "mean_angstrom": 3.55, "film_atoms": 8, "film_atoms_near_the_least": 5, "near_means_within_angstrom": 0.35}, "Sb–K": {"least_angstrom": 3.67, "mean_angstrom": 3.95, "film_atoms": 8, "film_atoms_near_the_least": 5, "near_means_within_angstrom": 0.35}, "Sb–Mg": {"least_angstrom": 4.26, "mean_angstrom": 4.56, "film_atoms": 8, "film_atoms_near_the_least": 5, "near_means_within_angstrom": 0.35}}, "in_the_top_angstrom_of_a_cell_of_the_bare_face": "1 F and 1 K", "area_angstrom2": 133.2, "film_principal_strains": [0.0571, -0.029], "angle_as_laid_between_film_shortest_in_plane_bond_and_face_shortest_repeat_degrees": 27.9, "k_mesh": [3, 2, 1], "electron_barrier_with_HSE06_edges_eV": 3.91, "ceramic_HSE06_gap_on_its_mesh_eV": 9.72, "barrier_range_over_the_middle_atoms_eV": 0.42, "barrier_definition": "The bulk's HSE06 conduction edge, lined up on the electrostatic potential at the slab's middle atoms, less the slab's r²SCAN+rVV10 Fermi level. The range is the span of those atoms' line-ups. That span is between single sites of a thin, relaxed slab, and isn't the mean's error. In 173 test designs the innermost atoms alone moved the mean by at most about 0.25 eV.", "bulk_HSE06_and_r2SCAN_edges_seconds_on_16_CPUs": 21, "crystals": ["KMgF₃ is indexed in Pm-3m, with a = 3.962 Å, as DFT relaxed it. It started from the Crystallography Open Database's entry 9006966, which PET-MAD relaxed first.", "Sb is indexed in R-3m, with a = 4.328 Å, c = 11.344 Å, as DFT relaxed it. It started from the Crystallography Open Database's entry 9009655, which PET-MAD relaxed first."], "structure_relaxed_by_PET_MAD": {"cell_angstrom": [[0.0, 7.924, 0.0], [-16.81, 0.0, 0.0], [0.0, 0.0, 30.696]], "elements": ["F", "F", "F", "F", "F", "F", "K", "K", "K", "K", "K", "K", "Mg", "Mg", "Mg", "Mg", "Mg", "Mg", "F", "F", "F", "F", "F", "F", "F", "F", "F", "F", "F", "F", "F", "F", "F", "F", "F", "F", "K", "K", "K", "K", "K", "K", "Mg", "Mg", "Mg", "Mg", "Mg", "Mg", "F", "F", "F", "F", "F", "F", "F", "F", "F", "F", "F", "F", "F", "F", "F", "F", "F", "F", "K", "K", "K", "K", "K", "K", "Mg", "Mg", "Mg", "Mg", "Mg", "Mg", "F", "F", "F", "F", "F", "F", "F", "F", "F", "F", "F", "F", "Sb", "Sb", "Sb", "Sb", "Sb", "Sb", "Sb", "Sb", "Sb", "Sb", "Sb", "Sb", "Sb", "Sb", "Sb", "Sb", "Sb", "Sb", "Sb", "Sb", "Sb", "Sb", "Sb", "Sb", "Sb", "Sb", "Sb", "Sb", "Sb", "Sb", "Sb", "Sb", "Sb", "Sb", "Sb", "Sb", "Sb", "Sb", "Sb", "Sb", "Sb", "Sb", "Sb", "Sb", "Sb", "Sb", "Sb", "Sb"], "positions_angstrom": [[-1.379, 1.979, 5.5], [-6.983, 1.979, 5.5], [-12.586, 1.979, 5.5], [-1.379, 5.941, 5.5], [-6.983, 5.941, 5.5], [-12.586, 5.941, 5.5], [-0.12, 7.922, 6.448], [-5.723, 7.922, 6.448], [-11.326, 7.922, 6.448], [-0.12, 3.96, 6.448], [-5.723, 3.96, 6.448], [-11.326, 3.96, 6.448], [-2.749, 1.98, 6.76], [-8.352, 1.98, 6.76], [-13.956, 1.98, 6.76], [-2.749, 5.942, 6.76], [-8.352, 5.942, 6.76], [-13.956, 5.942, 6.76], [-2.992, 7.923, 6.668], [-8.596, 7.923, 6.668], [-14.199, 7.923, 6.668], [-2.992, 3.961, 6.668], [-8.596, 3.961, 6.668], [-14.199, 3.961, 6.668], [-1.559, 1.981, 8.272], [-7.162, 1.981, 8.272], [-12.766, 1.981, 8.272], [-1.559, 5.943, 8.272], [-7.162, 5.943, 8.272], [-12.766, 5.943, 8.272], [-4.391, 1.98, 7.838], [-9.994, 1.98, 7.838], [-15.598, 1.98, 7.838], [-4.391, 5.942, 7.838], [-9.994, 5.942, 7.838], [-15.598, 5.942, 7.838], [-2.802, 0.0, 9.455], [-8.405, 0.0, 9.455], [-14.008, 0.0, 9.455], [-2.802, 3.962, 9.455], [-8.405, 3.962, 9.455], [-14.008, 3.962, 9.455], [0.0, 1.981, 9.455], [-5.603, 1.981, 9.455], [-11.207, 1.981, 9.455], [0.0, 5.943, 9.455], [-5.603, 5.943, 9.455], [-11.207, 5.943, 9.455], [0.0, 0.0, 9.455], [-5.603, 0.0, 9.455], [-11.207, 0.0, 9.455], [0.0, 3.962, 9.455], [-5.603, 3.962, 9.455], [-11.207, 3.962, 9.455], [-4.07, 1.977, 10.693], [-9.678, 1.973, 10.698], [-15.275, 1.99, 10.683], [-4.07, 5.946, 10.691], [-9.673, 5.949, 10.688], [-15.281, 5.932, 10.698], [-1.218, 1.973, 11.083], [-6.822, 1.978, 11.083], [-12.427, 1.986, 11.084], [-1.219, 5.949, 11.081], [-6.822, 5.942, 11.084], [-12.426, 5.934, 11.087], [-16.682, 7.915, 12.41], [-5.453, 7.923, 12.4], [-11.093, 7.926, 12.466], [-16.68, 3.964, 12.428], [-5.485, 3.961, 12.437], [-11.064, 3.955, 12.404], [-2.842, 1.984, 12.176], [-8.444, 1.976, 12.176], [-14.055, 1.978, 12.169], [-2.84, 5.94, 12.171], [-8.45, 5.943, 12.173], [-14.049, 5.941, 12.179], [-2.624, 7.924, 12.29], [-8.205, 7.92, 12.295], [-13.828, 7.922, 12.251], [-2.601, 3.961, 12.264], [-8.231, 3.962, 12.262], [-13.824, 3.958, 12.305], [-15.407, 1.956, 13.473], [-4.18, 1.999, 13.495], [-9.77, 1.969, 13.506], [-15.384, 5.95, 13.503], [-4.174, 5.914, 13.489], [-9.795, 5.941, 13.487], [-17.397, 7.723, 16.092], [-15.285, 11.701, 16.052], [-21.615, 7.736, 16.082], [-19.486, 11.691, 16.035], [-25.789, 7.74, 16.035], [-23.698, 11.682, 16.088], [-29.992, 7.723, 16.07], [-27.914, 11.697, 16.103], [-17.394, 13.045, 17.544], [-15.283, 9.098, 17.518], [-21.584, 13.043, 17.521], [-19.502, 9.109, 17.53], [-25.793, 13.073, 17.524], [-23.711, 9.099, 17.566], [-30.013, 13.069, 17.563], [-27.888, 9.081, 17.538], [-17.391, 10.58, 19.905], [-15.29, 6.618, 19.905], [-21.593, 10.58, 19.905], [-19.492, 6.618, 19.905], [-25.796, 10.58, 19.905], [-23.695, 6.618, 19.905], [-29.998, 10.58, 19.905], [-27.897, 6.618, 19.905], [-17.391, 7.939, 21.415], [-15.29, 11.901, 21.415], [-21.593, 7.939, 21.415], [-19.492, 11.901, 21.415], [-25.796, 7.939, 21.415], [-23.695, 11.901, 21.415], [-29.998, 7.939, 21.415], [-27.897, 11.901, 21.415], [-17.391, 13.222, 23.686], [-15.29, 9.26, 23.686], [-21.594, 13.222, 23.686], [-19.492, 9.26, 23.686], [-25.796, 13.222, 23.686], [-23.695, 9.26, 23.686], [-29.998, 13.222, 23.686], [-27.897, 9.26, 23.686], [-17.391, 10.58, 25.196], [-15.29, 6.618, 25.196], [-21.593, 10.58, 25.196], [-19.492, 6.618, 25.196], [-25.796, 10.58, 25.196], [-23.695, 6.618, 25.196], [-29.998, 10.58, 25.196], [-27.897, 6.618, 25.196]]}, "structure_relaxed_by_DFT": {"cell_angstrom": [[0.0, 7.924, 0.0], [-16.81, 0.0, 0.0], [0.0, 0.0, 30.696]], "elements": ["F", "F", "F", "F", "F", "F", "K", "K", "K", "K", "K", "K", "Mg", "Mg", "Mg", "Mg", "Mg", "Mg", "F", "F", "F", "F", "F", "F", "F", "F", "F", "F", "F", "F", "F", "F", "F", "F", "F", "F", "K", "K", "K", "K", "K", "K", "Mg", "Mg", "Mg", "Mg", "Mg", "Mg", "F", "F", "F", "F", "F", "F", "F", "F", "F", "F", "F", "F", "F", "F", "F", "F", "F", "F", "K", "K", "K", "K", "K", "K", "Mg", "Mg", "Mg", "Mg", "Mg", "Mg", "F", "F", "F", "F", "F", "F", "F", "F", "F", "F", "F", "F", "Sb", "Sb", "Sb", "Sb", "Sb", "Sb", "Sb", "Sb", "Sb", "Sb", "Sb", "Sb", "Sb", "Sb", "Sb", "Sb", "Sb", "Sb", "Sb", "Sb", "Sb", "Sb", "Sb", "Sb", "Sb", "Sb", "Sb", "Sb", "Sb", "Sb", "Sb", "Sb", "Sb", "Sb", "Sb", "Sb", "Sb", "Sb", "Sb", "Sb", "Sb", "Sb", "Sb", "Sb", "Sb", "Sb", "Sb", "Sb"], "positions_angstrom": [[-1.379, 1.979, 5.5], [-6.983, 1.979, 5.5], [-12.586, 1.979, 5.5], [-1.379, 5.941, 5.5], [-6.983, 5.941, 5.5], [-12.586, 5.941, 5.5], [-0.12, 7.922, 6.448], [-5.723, 7.922, 6.448], [-11.326, 7.922, 6.448], [-0.12, 3.96, 6.448], [-5.723, 3.96, 6.448], [-11.326, 3.96, 6.448], [-2.749, 1.98, 6.76], [-8.352, 1.98, 6.76], [-13.956, 1.98, 6.76], [-2.749, 5.942, 6.76], [-8.352, 5.942, 6.76], [-13.956, 5.942, 6.76], [-2.992, 7.923, 6.668], [-8.596, 7.923, 6.668], [-14.199, 7.923, 6.668], [-2.992, 3.961, 6.668], [-8.596, 3.961, 6.668], [-14.199, 3.961, 6.668], [-1.559, 1.981, 8.272], [-7.162, 1.981, 8.272], [-12.766, 1.981, 8.272], [-1.559, 5.943, 8.272], [-7.162, 5.943, 8.272], [-12.766, 5.943, 8.272], [-4.391, 1.98, 7.838], [-9.994, 1.98, 7.838], [-15.598, 1.98, 7.838], [-4.391, 5.942, 7.838], [-9.994, 5.942, 7.838], [-15.598, 5.942, 7.838], [-2.802, 0.0, 9.455], [-8.405, 0.0, 9.455], [-14.008, 0.0, 9.455], [-2.802, 3.962, 9.455], [-8.405, 3.962, 9.455], [-14.008, 3.962, 9.455], [0.0, 1.981, 9.455], [-5.603, 1.981, 9.455], [-11.207, 1.981, 9.455], [0.0, 5.943, 9.455], [-5.603, 5.943, 9.455], [-11.207, 5.943, 9.455], [0.0, 0.0, 9.455], [-5.603, 0.0, 9.455], [-11.207, 0.0, 9.455], [0.0, 3.962, 9.455], [-5.603, 3.962, 9.455], [-11.207, 3.962, 9.455], [-4.05, 1.974, 10.649], [-9.654, 1.979, 10.653], [-15.252, 1.986, 10.638], [-4.048, 5.948, 10.645], [-9.649, 5.943, 10.64], [-15.258, 5.936, 10.655], [-1.217, 1.975, 11.07], [-6.821, 1.975, 11.068], [-12.425, 1.981, 11.067], [-1.217, 5.94, 11.067], [-6.821, 5.942, 11.069], [-12.424, 5.934, 11.07], [-16.689, 7.909, 12.417], [-5.476, 7.918, 12.42], [-11.102, 7.926, 12.49], [-16.697, 3.962, 12.467], [-5.494, 3.954, 12.462], [-11.079, 3.948, 12.402], [-2.853, 1.977, 12.166], [-8.452, 1.977, 12.167], [-14.063, 1.973, 12.156], [-2.85, 5.937, 12.159], [-8.461, 5.937, 12.16], [-14.056, 5.94, 12.17], [-2.634, 7.919, 12.232], [-8.229, 7.918, 12.235], [-13.839, 7.92, 12.199], [-2.628, 3.957, 12.207], [-8.238, 3.959, 12.212], [-13.837, 3.955, 12.247], [-15.445, 1.947, 13.408], [-4.226, 1.979, 13.433], [-9.81, 1.979, 13.446], [-15.42, 5.951, 13.445], [-4.218, 5.919, 13.425], [-9.846, 5.923, 13.414], [-17.414, 7.712, 16.059], [-15.283, 11.701, 16.052], [-21.618, 7.733, 16.062], [-19.463, 11.685, 16.029], [-25.768, 7.732, 16.035], [-23.702, 11.669, 16.05], [-29.987, 7.712, 16.032], [-27.927, 11.685, 16.065], [-17.39, 13.026, 17.556], [-15.288, 9.07, 17.493], [-21.587, 13.025, 17.5], [-19.501, 9.078, 17.528], [-25.8, 13.039, 17.505], [-23.701, 9.071, 17.575], [-30.004, 13.04, 17.561], [-27.892, 9.058, 17.521], [-17.392, 10.597, 19.854], [-15.291, 6.635, 19.854], [-21.594, 10.597, 19.854], [-19.493, 6.635, 19.854], [-25.797, 10.597, 19.854], [-23.696, 6.635, 19.854], [-30.0, 10.597, 19.854], [-27.898, 6.635, 19.854], [-17.392, 7.956, 21.365], [-15.291, 11.918, 21.365], [-21.594, 7.956, 21.365], [-19.493, 11.918, 21.365], [-25.797, 7.956, 21.365], [-23.696, 11.918, 21.365], [-30.0, 7.956, 21.365], [-27.898, 11.918, 21.365], [-17.392, 13.239, 23.636], [-15.291, 9.276, 23.636], [-21.595, 13.239, 23.636], [-19.493, 9.276, 23.636], [-25.797, 13.239, 23.636], [-23.696, 9.276, 23.636], [-30.0, 13.239, 23.636], [-27.898, 9.276, 23.636], [-17.392, 10.597, 25.146], [-15.291, 6.635, 25.146], [-21.594, 10.597, 25.146], [-19.493, 6.635, 25.146], [-25.797, 10.597, 25.146], [-23.696, 6.635, 25.146], [-30.0, 10.597, 25.146], [-27.898, 6.635, 25.146]]}, "run_times": ["search of a film's placings with PET-MAD (138 atoms): 141 s on 16 vCPUs (AMD EPYC).", "r²SCAN+rVV10 relaxation of a slab, 5 runs (48 to 138 atoms): 41 to 249 s each on 16 vCPUs (AMD EPYC, Intel Xeon).", "r²SCAN+rVV10 levels of a slab (138 atoms): 126 s on 16 vCPUs (AMD EPYC)."]}